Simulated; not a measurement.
{"series": "Ions by the loss of X from Hf(OEt)X, in the gas", "what_changes": "the ligand X", "about": "These values are gathered from the members' own records, and the series may have further members that aren't given here. A pair of members is compared in the methods that have both. The methods disagree on it if two put it in opposite orders, each by more than any stated margin, and it's otherwise too close to tell if one is within that margin. Signs are counted likewise. A percentage is null where the mean size is within the margin. Agreement between methods doesn't show that they're right.", "quantities": [{"quantity": "the threshold at 0 K of dissociative attachment, with the electron on what is lost, in eV", "methods_and_checks": ["A threshold is the least energy that an electron has to bring for the parts at rest, with no barrier or resonance calculated, and a negative one means that the step gives out energy. Single points in PySCF, in a triple-zeta basis with diffuse functions (quadruple zeta for CCSD(T)), on ωB97X-D3(BJ) structures, with a shared spin–orbit shift and, unless the value is vertical, zero-point energy. A member may never have been made. Each ion has the lowest form that any start reached. Other isomers weren't searched for, and may lie lower. Thresholds of attachment aren't checked against measurements."], "members": [{"member": "e⁻ + HfCl(OEt) → Hf(OEt) + Cl⁻ (X = Cl)", "ωB97M-V": 1.67, "PBE0-D3(BJ)": 1.62, "r²SCAN-D4": 1.71, "B2GP-PLYP-D3(BJ)": 1.79, "CCSD(T)": 1.72}, {"member": "e⁻ + Hf(NMe2)(OEt) → Hf(OEt) + NMe2⁻ (X = NMe2, dimethylamido)", "ωB97M-V": 3.35, "PBE0-D3(BJ)": 3.37, "r²SCAN-D4": 3.19, "B2GP-PLYP-D3(BJ)": 3.53, "CCSD(T)": 3.46}, {"member": "e⁻ + Hf(OEt)2 → Hf(OEt) + OEt⁻ (X = OEt, ethoxo)", "ωB97M-V": 3.56, "PBE0-D3(BJ)": 3.51, "r²SCAN-D4": 3.35, "B2GP-PLYP-D3(BJ)": 3.69, "CCSD(T)": 3.63}], "agreement": {"margin": 0.05, "all methods": {"on_each_member's_sign": {"agree": 3, "disagree": 0}, "on_each_pair's_order": {"agree": 3, "disagree": 0}}, "PBE0-D3(BJ) against ωB97M-V": {"on_each_member's_sign": {"agree": 3, "disagree": 0}, "on_each_pair's_order": {"agree": 3, "disagree": 0}, "mean_difference": -0.0267, "mean_absolute_difference_as_percent_of_the_mean_size": 1.4, "mean_absolute_difference_in_changes_between_members_as_percent_of_their_mean_size": 3.7}, "r²SCAN-D4 against ωB97M-V": {"on_each_member's_sign": {"agree": 3, "disagree": 0}, "on_each_pair's_order": {"agree": 3, "disagree": 0}, "mean_difference": -0.11, "mean_absolute_difference_as_percent_of_the_mean_size": 4.8, "mean_absolute_difference_in_changes_between_members_as_percent_of_their_mean_size": 13.2}, "B2GP-PLYP-D3(BJ) against ωB97M-V": {"on_each_member's_sign": {"agree": 3, "disagree": 0}, "on_each_pair's_order": {"agree": 3, "disagree": 0}, "mean_difference": 0.143, "mean_absolute_difference_as_percent_of_the_mean_size": 5.0, "mean_absolute_difference_in_changes_between_members_as_percent_of_their_mean_size": 3.2}, "CCSD(T) against ωB97M-V": {"on_each_member's_sign": {"agree": 3, "disagree": 0}, "on_each_pair's_order": {"agree": 3, "disagree": 0}, "mean_difference": 0.0767, "mean_absolute_difference_as_percent_of_the_mean_size": 2.7, "mean_absolute_difference_in_changes_between_members_as_percent_of_their_mean_size": 3.2}}}, {"quantity": "the threshold at 0 K of dissociative ionisation, in eV", "methods_and_checks": ["A threshold is the least energy that an electron has to bring for the parts at rest, with no barrier or resonance calculated, and a negative one means that the step gives out energy. Single points in PySCF, in a triple-zeta basis with diffuse functions (quadruple zeta for CCSD(T)), on ωB97X-D3(BJ) structures, with a shared spin–orbit shift and, unless the value is vertical, zero-point energy. A member may never have been made. Each ion has the lowest form that any start reached. Other isomers weren't searched for, and may lie lower. The check that follows covers only the members that are marked as within it. On 16 measured thresholds of dissociative ionisation (of halomethanes, three hydrides and three carbonyls), ωB97M-V is off by a mean of 0.25 eV (2.1%), which passes the limit of 3% that was set beforehand, as do its trends."], "members": [{"member": "e⁻ + HfCl(OEt) → Hf(OEt)⁺ + Cl + 2 e⁻ (X = Cl)", "note": "In the reference determinant of CCSD(T), Hf(OEt)⁺ is a mixture of spins (⟨S²⟩ is 0.42, against 0.00 for a pure singlet), which makes CCSD(T) less sure.", "ωB97M-V": 11.27, "PBE0-D3(BJ)": 11.17, "r²SCAN-D4": 11.29, "B2GP-PLYP-D3(BJ)": 11.22, "CCSD(T)": 11.3}, {"member": "e⁻ + Hf(NMe2)(OEt) → Hf(OEt)⁺ + NMe2 + 2 e⁻ (X = NMe2, dimethylamido)", "note": "In the reference determinant of CCSD(T), Hf(OEt)⁺ is a mixture of spins (⟨S²⟩ is 0.42, against 0.00 for a pure singlet), which makes CCSD(T) less sure.", "ωB97M-V": 9.83, "PBE0-D3(BJ)": 9.8, "r²SCAN-D4": 9.6, "B2GP-PLYP-D3(BJ)": 9.92, "CCSD(T)": 10.03}, {"member": "e⁻ + Hf(OEt)2 → Hf(OEt)⁺ + OEt + 2 e⁻ (X = OEt, ethoxo)", "note": "In the reference determinant of CCSD(T), Hf(OEt)⁺ is a mixture of spins (⟨S²⟩ is 0.42, against 0.00 for a pure singlet), which makes CCSD(T) less sure. OEt keeps 1 imaginary mode, of up to 64i cm⁻¹, which pushing the atoms that way didn't remove.", "ωB97M-V": 11.12, "PBE0-D3(BJ)": 11.0, "r²SCAN-D4": 10.85, "B2GP-PLYP-D3(BJ)": 11.22, "CCSD(T)": 11.33}], "agreement": {"margin": 0.05, "all methods": {"on_each_member's_sign": {"agree": 3, "disagree": 0}, "on_each_pair's_order": {"agree": 2, "disagree": 0, "too_close_to_tell": 1}}, "PBE0-D3(BJ) against ωB97M-V": {"on_each_member's_sign": {"agree": 3, "disagree": 0}, "on_each_pair's_order": {"agree": 3, "disagree": 0}, "mean_difference": -0.0833, "mean_absolute_difference_as_percent_of_the_mean_size": 0.8, "mean_absolute_difference_in_changes_between_members_as_percent_of_their_mean_size": 6.2}, "r²SCAN-D4 against ωB97M-V": {"on_each_member's_sign": {"agree": 3, "disagree": 0}, "on_each_pair's_order": {"agree": 3, "disagree": 0}, "mean_difference": -0.16, "mean_absolute_difference_as_percent_of_the_mean_size": 1.6, "mean_absolute_difference_in_changes_between_members_as_percent_of_their_mean_size": 20.1}, "B2GP-PLYP-D3(BJ) against ωB97M-V": {"on_each_member's_sign": {"agree": 3, "disagree": 0}, "on_each_pair's_order": {"agree": 2, "disagree": 0, "too_close_to_tell": 1}, "mean_difference": 0.0467, "mean_absolute_difference_as_percent_of_the_mean_size": 0.7, "mean_absolute_difference_in_changes_between_members_as_percent_of_their_mean_size": 10.4}, "CCSD(T) against ωB97M-V": {"on_each_member's_sign": {"agree": 3, "disagree": 0}, "on_each_pair's_order": {"agree": 2, "disagree": 0, "too_close_to_tell": 1}, "mean_difference": 0.147, "mean_absolute_difference_as_percent_of_the_mean_size": 1.4, "mean_absolute_difference_in_changes_between_members_as_percent_of_their_mean_size": 12.5}}}]}